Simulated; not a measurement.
{"formula": "LaNi", "space_group": "Cmcm", "property": "relaxed structure and ground state", "method": {"name": "revPBE+D3", "program": "dft", "in_general": "The crystal is relaxed with density functional theory in a plane-wave PAW code, using revPBE+D3, with spin. That is revPBE, a GGA functional, with the D3(BJ) correction for dispersion forces. DFT starts from a learned potential's guess (PET-MAD or PET-OMat) where that lies near the starting structure, and from the starting structure too where the guess goes far. A few collinear magnetic orders are tried wherever a moment survives, and the relaxation keeps the starting symmetry unless such an order lowers it. All this is at 0 K, for perfectly ordered crystals, without zero-point energy, spin–orbit coupling or a Hubbard U."}, "structure": {"cell": {"a": 3.765, "b": 10.547, "c": 4.335}, "sites": [["La", "4c", 0, 0.137, 0.25], ["Ni", "4c", 0, 0.4212, 0.25]], "relaxed_in": "revPBE+D3", "starting_structure": "a calculated one from the Materials Project", "before_relaxation": {"space_group": "Cmcm", "cell": {"a": 3.81, "b": 10.904, "c": 4.363}, "sites": [["La", "4c", 0, 0.1335, 0.25], ["Ni", "4c", 0, 0.4272, 0.25]]}}, "values": {"volume_Å3_per_atom": 21.52, "density_g_per_cm3": 7.62, "formation_energy_eV_per_atom": -0.267, "band_gap_eV": 0.0, "magnetic_order": "none"}, "notes_on_the_results": {"notes": ["Relaxed LaNi: space group Cmcm, 4 atoms in the primitive cell, 21.52 Å³ per atom, 7.62 g/cm³", "Neighbours: La has 7 Ni (4 at 2.94, 2 at 2.95 and 1 at 3.00 Å) and 8 La (2 at 3.61, 4 at 3.73 and 2 at 3.77 Å). Ni has 2 Ni at 2.73 Å and 7 La (4 at 2.94, 2 at 2.95 and 1 at 3.00 Å).", "Formation energy: −0.267 eV per atom, from double hcp La (space group P6_3/mmc) and ferromagnetic fcc Ni (space group Fm-3m).", "Magnetism: no moments. No lower state came from starting with parallel or opposed spins.", "Band gap (revPBE+D3): none, so it is a metal. The density of states at the Fermi level, averaged over about 0.1 eV, is 0.78 per eV per atom."]}, "run_times": {"this_calculation": ["revPBE+D3 single point, 11 runs: from 5 s (4 atoms, 420 k-points, light settings) to 27 s (8 atoms, 192 k-points, spin-polarised, light settings) on 4 vCPUs, summing to 2.6 min.", "revPBE+D3 relaxation (4 atoms, 400 k-points, 7 steps): 14 s on 4 vCPUs (Intel Xeon).", "revPBE+D3 relaxation (4 atoms, 2,700 k-points, 7 steps): 12 s on 16 vCPUs (AMD EPYC).", "revPBE+D3 single point with band energies (4 atoms, 540 k-points, bands at 418 k-points): 23 s on 4 vCPUs (AMD EPYC).", "s-dftd3, D3 dispersion energies at several volumes (4 atoms): 1 s on 4 vCPUs (AMD EPYC).", "Together these used 16 vCPU-minutes."]}}